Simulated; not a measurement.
{"formula": "NaFe3Al6Si6O21(BO3)3F", "space_group": "R3m", "property": "electric field gradients and quadrupole couplings", "method": {"name": "r²SCAN+U (U = 2.5 eV on Fe)", "program": "dft", "known_error": "In our tests on 74 crystals, none a known magnet or with a U, 83 quadrupole couplings lay typically 10% from the measured ones, but small ones can be far off, and in four salts with nearly degenerate d orbitals Fe's Mössbauer splittings were mostly 1.6 to 3 times too large."}, "notes": ["The gradients are for atoms at rest. Vzz is the tensor's principal value of largest size. A coupling is the size of eQVzz/h, for the isotope's tabulated quadrupole moment Q (Stone, IAEA, INDC(NDS)-0833, 2021). A site's number counts its element's sites in the structure's order.", "The remaining notes are on the crystal's structure and ground state.", "In our tests on oxides, the gap in r²SCAN with a U missed measured ones by 0.5 eV on average, and was about as often too wide as too narrow.", "r²SCAN+U can choose the wrong magnetic order, or give one to a crystal that really has none."], "caution": "Some of these results are doubtful; see the notes after them.", "values": {"sites": {"Na": {"Vzz_1e21_V_per_m2": 0.167, "asymmetry": 0.13, "isotope": "23Na", "quadrupole_coupling_size_MHz": 0.419, "highest_NQR_line_MHz": 0.21}, "Fe": {"Vzz_1e21_V_per_m2": -5.63, "asymmetry": 0.71}, "Al": {"Vzz_1e21_V_per_m2": 0.61, "asymmetry": 0.82, "Vzz_axis": "at 63° to its shortest bond (to O)", "isotope": "27Al", "quadrupole_coupling_size_MHz": 2.15, "highest_NQR_line_MHz": 0.585}, "Si": {"Vzz_1e21_V_per_m2": -1.62, "asymmetry": 0.69}, "B": {"Vzz_1e21_V_per_m2": 2.89, "asymmetry": 0.06, "isotope": "11B", "quadrupole_coupling_size_MHz": 2.83, "highest_NQR_line_MHz": 1.42}, "O1": {"Vzz_1e21_V_per_m2": 7.93, "asymmetry": 0.31, "isotope": "17O", "quadrupole_coupling_size_MHz": 4.91, "highest_NQR_line_MHz": 1.45}, "O2": {"Vzz_1e21_V_per_m2": -4.98, "asymmetry": 0.03, "isotope": "17O", "quadrupole_coupling_size_MHz": 3.09, "highest_NQR_line_MHz": 0.925}, "O3": {"Vzz_1e21_V_per_m2": 8.3, "asymmetry": 0.32, "isotope": "17O", "quadrupole_coupling_size_MHz": 5.14, "highest_NQR_line_MHz": 1.51}, "O4": {"Vzz_1e21_V_per_m2": 4.91, "asymmetry": 0.29, "isotope": "17O", "quadrupole_coupling_size_MHz": 3.04, "highest_NQR_line_MHz": 0.897}, "O5": {"Vzz_1e21_V_per_m2": -5.83, "asymmetry": 0.94, "isotope": "17O", "quadrupole_coupling_size_MHz": 3.61, "highest_NQR_line_MHz": 0.965}, "O6": {"Vzz_1e21_V_per_m2": -6.62, "asymmetry": 0.65, "isotope": "17O", "quadrupole_coupling_size_MHz": 4.1, "highest_NQR_line_MHz": 1.15}, "O7": {"Vzz_1e21_V_per_m2": -7.58, "asymmetry": 0.67, "isotope": "17O", "quadrupole_coupling_size_MHz": 4.69, "highest_NQR_line_MHz": 1.31}, "F": {"Vzz_1e21_V_per_m2": -2.41, "asymmetry": 0.08}}}, "structure": {"cell": {"a": 15.879, "c": 7.199}, "sites": [["Na", "3a", 0, 0, 0.0031], ["Fe", "9b", 0.0687, 0.9313, 0.604], ["Al", "18c", 0.0338, 0.4076, 0.2804], ["Si", "18c", 0.0007, 0.1919, 0.2194], ["B", "9b", 0.2226, 0.7774, 0.4327], ["O", "9b", 0.0907, 0.9093, 0.1373], ["O", "9b", 0.1335, 0.8665, 0.6949], ["O", "9b", 0.2393, 0.7607, 0.8092], ["O", "9b", 0.2726, 0.7274, 0.403], ["O", "18c", 0.0047, 0.1939, 0.4434], ["O", "18c", 0.0465, 0.3808, 0.8091], ["O", "18c", 0.1235, 0.3967, 0.4448], ["F", "3a", 0, 0, 0.4463]], "relaxed_in": "r²SCAN+U (U = 2.5 eV on Fe)", "starting_structure": "a calculated one from the Materials Project"}, "ground_state": {"method": "r²SCAN+U", "program": "dft", "energy_above_hull_meV_per_atom": 14, "magnetic_order": "ferrimagnetic", "kind_of_order_is_decided_in_this_method": false}, "notes_on_the_results": {"notes": ["By Löwdin's projections, Al's p orbital along the axis of Vzz holds 0.39 electrons, and the two across it 0.42 each on average. These counts move charge from anions to cations, so they compare only between sites with like neighbours, and to about 0.03 electron. In our tests an imbalance of under 0.2 electron followed the gradient poorly.", "The gradients are those of the magnetic state, whose order, uneven filling of the orbitals or slight distortion can give a site a gradient or an asymmetry that the structure's symmetry forbids. Where it makes a site's atoms differ, the largest is given. Vzz runs from +4.73 to +4.91 at O4. An NQR line leaves out the hyperfine field of that order, which would split it.", "Where the asymmetry is near 1, Vzz's sign and axis say little.", "The remaining notes are on the crystal's structure and ground state.", "The magnetic order is undecided, since the lowest states are too close to rank with confidence.", "A non-collinear magnetic order, of which none was calculated, is likely to be lower."]}, "run_times": {"this_property": ["r²SCAN+U single point with electric field gradients (50 atoms, 128 k-points, spin-polarised): 2.8 min on 16 vCPUs (AMD EPYC).", "r²SCAN+U single point (50 atoms, 128 k-points, spin-polarised): 3.0 min on 16 vCPUs (AMD EPYC).", "Together these used 93 vCPU-minutes."]}}